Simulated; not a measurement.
{"formula": "Bi4Ti3O12", "space_group": "Pc", "property": "spin–orbit splittings at the band edges", "method": {"name": "r²SCAN with spin–orbit coupling", "program": "dft", "known_error": "In our tests on 11 semiconductors with no atom heavier than tellurium, r²SCAN's split-off energies were typically 5% under the measured ones (in Carrier and Wei, arXiv:cond-mat/0403409), while its gaps are usually too narrow, and its spin splittings have had only one test against measurement (Sakano et al., arXiv:1205.3005)."}, "notes": ["The bands, and so the gap, were made self-consistent with spin–orbit coupling, with no atom moved.", "Coordinates of k are in the reciprocal axes of the conventional cell.", "The remaining notes are on the crystal's structure and ground state.", "With spin–orbit coupling a gap in r²SCAN is usually too narrow, so it needn't be nearer the real one than the gap without."], "caution": "The crystal's structure or ground state is in some doubt; see the notes after the results.", "structure": {"cell": {"a": 16.789, "b": 5.41, "c": 5.464, "beta": 99.33}, "sites": [["Bi", "2a", 0, 0.227, 0], ["Bi", "2a", 0.154, 0.2712, 0.5815], ["Bi", "2a", 0.4459, 0.2464, 0.7437], ["Bi", "2a", 0.7114, 0.25, 0.8803], ["Ti", "2a", 0.3225, 0.2508, 0.2317], ["Ti", "2a", 0.5814, 0.2524, 0.3573], ["Ti", "2a", 0.8346, 0.252, 0.49], ["O", "2a", 0.0782, 0.4896, 0.8176], ["O", "2a", 0.0784, 0.01, 0.3177], ["O", "2a", 0.2183, 0.3041, 0.1861], ["O", "2a", 0.3347, 0.0352, 0.5378], ["O", "2a", 0.3584, 0.4838, 1.0006], ["O", "2a", 0.4656, 0.1856, 0.348], ["O", "2a", 0.5661, 0.4633, 0.6677], ["O", "2a", 0.6004, 0.0267, 0.1244], ["O", "2a", 0.6983, 0.3229, 0.4671], ["O", "2a", 0.8001, 0.0282, 0.2177], ["O", "2a", 0.8276, 0.4515, 0.8026], ["O", "2a", 0.9397, 0.191, 0.5527]], "relaxed_in": "r²SCAN", "starting_structure": "a calculated one from the Materials Project"}, "values": {"r²SCAN_gap_without_the_coupling_eV": 2.78, "r²SCAN_gap_with_the_coupling_eV": 2.63, "valence_top_at": "near k = (0, 0.25, 0)", "conduction_bottom_at": "near k = (0.23, 0, 0.03)", "valence_spin_splitting_meV": 10, "conduction_spin_splitting_meV": 62, "conduction_spin_splitting_coefficient_α_eV_Å": 0.54}, "measured": ["Measured on Bi4Ti3O12 (orthorhombic layered perovskite (Aurivillius), Aea2): band gap 3.33 eV (powder, UV-vis diffuse reflectance spectroscopy).", "Measured on Bi4Ti3O12 (phase not stated): band gap 3.1 eV."], "ground_state": {"method": "r²SCAN", "program": "dft", "energy_above_hull_meV_per_atom": 0, "magnetic_order": "none"}, "notes_on_the_results": {"notes": ["Without the coupling, neither edge is a threefold level that lies clear of the other bands, so no split-off energy is given.", "Spins at the valence edge: the band's two branches lie 10 meV apart, with their spins roughly along [1 0 2]. The edge is a valley away from the k-points at which time reversal makes them meet, so it has no linear coefficient. Of such points the band comes nearest to the edge at the zone-boundary point k = (0.5, 0.5, −0.5), 46 meV lower, near which its branches part by 2αk, with α of 0.14 eV Å roughly along [0 0 1] and next to nothing across it.", "Spins at the conduction edge: the band's two branches lie 62 meV apart. The edge lies 0.100 Å⁻¹ from Γ, where time reversal makes them meet, and 25 meV lower than the band there. Near Γ they part by 2αk, with a linear coefficient α of 0.54 eV Å roughly across [1 0 −2] and next to nothing along it. The spins mix Rashba's pattern with Dresselhaus's. Their component along any one axis makes up at most 74% of their squared length, with each direction of k weighted by its splitting squared. But the spin–orbit field that splits the branches keeps less to one axis than the spins do, since they follow it more fully along some axes than along others. The field's share, which is the largest α² over the sum of α² along α's three principal axes, is 52%, and counts as the overall share. Rashba's pattern makes up 47% of the spins' squared length, with the same weights.", "The remaining notes are on the crystal's structure and ground state.", "The ground state's band edges weren't searched for again with spin–orbit coupling, so its gap with that may be too wide.", "Without spin–orbit coupling, a wide gap in r²SCAN of an oxide of Bi is typically within about 10% of the measured edge of absorption."]}, "run_times": {"this_property": ["r²SCAN+SOC single point with band energies (38 atoms, 24 k-points, with a search for the band edges over many further k-points): 3.2 min on 16 vCPUs (AMD EPYC)."]}}